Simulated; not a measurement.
{"formula": "As2Se3", "space_group": "Pnma", "property": "doping limits", "method": {"name": "r²SCAN+rVV10 supercells of the charged native defects, at one k-point, corrected for their size, and set against HSE06's band edges", "program": "VASP 6.6.1, with our DFT code for the band edges and the permittivity, and pydefect 0.10.1 for the correction", "known_error": "Where two crystals' limits differed by 0.75 eV or more, the one with the lower value had reached the higher measured carrier density in 26 of 26 p-type pairs, mostly against three oxides, and 36 of 47 n-type ones, and in wide gaps the limits can be too hopeful by 0.7 eV or more."}, "notes": ["A limit is the Fermi level at which the first of these native defects costs nothing, and says nothing of whether a dopant dissolves or is shallow."], "caution": "Some of these results are doubtful; see the notes after them.", "structure": {"cell": {"a": 11.735, "b": 3.711, "c": 11.447}, "sites": [["As", "4c", 0.0521, 0.25, 0.1738], ["As", "4c", 0.3696, 0.25, 0.9599], ["Se", "4c", 0.0564, 0.25, 0.6239], ["Se", "4c", 0.2081, 0.25, 0.313], ["Se", "4c", 0.3675, 0.25, 0.5557]], "relaxed_in": "r²SCAN+rVV10", "starting_structure": "a calculated one from the Open Quantum Materials Database"}, "values": {"host_band_gap_eV": 1.28, "p_type_limit_above_valence_band_eV": null, "n_type_limit_below_conduction_band_eV": null, "growth_for_these_limits": "the best for each doping"}, "ground_state": {"method": "r²SCAN+rVV10", "program": "our DFT code", "energy_above_hull_meV_per_atom": 34, "magnetic_order": "none"}, "notes_on_the_results": {"notes": ["The perfect crystal gains by a distortion that a defect or a carrier set off in another calculation, so it is probably unstable at 0 K, and these numbers are for the undistorted form.", "The limits are from vacancies of As and Se; interstitial As and Se; the antisites Se on As and As on Se. Net charges are in brackets, with any spin. With its electrons paired, each is taken at its usual charges. Unpaired electrons are tried where one of those states has a level for them. A listed state needn't be the defect's stable one anywhere in the gap, and at a high charge may include carriers that the host traps beside it. The supercell has 60 atoms, and its images lie 11.1 Å apart. There, at one mean-value k-point, away from Γ, VASP relaxed 25 defect structures with PBEsol, and then, with r²SCAN+rVV10, each defect's best at each charge that it held. A relaxation stops, often at its first step in the second functional, once it is predicted to gain under 4 meV more in the first or 8 meV in the second, and that gain is counted. One that runs out of steps may have up to 50 meV left. The size correction (after Kumagai and Oba) uses a static permittivity of 10 to over 200 by axis.", "Aligned by the mean electrostatic potential, HSE06's valence-band top lies 0.16 eV below r²SCAN+rVV10's, and its conduction-band bottom 0.23 eV above r²SCAN+rVV10's, whose gap is 0.89 eV with the supercell's settings. The chemical potentials are bounded by the crystal's competing phases, calculated in our DFT code with r²SCAN+rVV10 at 0 K. Any lower form of its own formula is ignored.", "p-type limit: not settled, since the whole cell rearranged around one form of the Se vacancy (2+), which might pin first. The structures that did settle put it at 0.42 eV or more, counted from the valence-band top into the gap. With the Fermi level at that value, interstitial As (5+) costs nothing. This is with chemical potentials, counted from the elements at 0 K, of −0.14 eV for As and −0.08 eV for Se, in equilibrium with solid AsSe₂ from Alexandria. The limit depends on how stable solid AsSe₂ really is, for which only a predicted structure was used.", "In that growth, with the Fermi level at the valence-band top, the formation energies, in the order in which the donors would pin it, are −2.10 eV for interstitial As (5+), −1.22 eV for interstitial As (3+), −1.59 eV for interstitial As (4+, spin 1/2), −0.57 eV for the Se vacancy (2+) and 0.32 eV for Se on As (+). Interstitial As (5+) has 5 Se at 2.50 to 2.83 Å and 1 As at 2.55 Å, and one As atom has moved 0.9 Å away from it.", "n-type limit: not settled, since the whole cell rearranged around the Se vacancy (2−), which might pin first. The structures that did settle put it at 0.42 eV or more, counted from the conduction-band bottom into the gap. With the Fermi level at that value, the As vacancy (3−) costs nothing. This is with chemical potentials, counted from the elements at 0 K, of −0.13 eV for As and −0.08 eV for Se, in equilibrium with solid As₄Se₄ from the Materials Project.", "In that growth, with the Fermi level at the conduction-band bottom, the formation energies, in the order in which the acceptors would pin it, are −1.26 eV for the As vacancy (3−), −0.03 eV for As on Se (−), −0.05 eV for the As vacancy (2−, spin 1/2) and 0.54 eV for interstitial Se (2−). For interstitial Se (−) there is only a rough estimate from PBEsol, by which it would pin the Fermi level later. Around the As vacancy (3−), its 3 nearest Se (at first 2.43 to 2.48 Å away) move by up to 0.3 Å outwards and 0.2 Å inwards.", "A hole or an electron in a wide orbital that is made of a band's own states is taken to move with that band's edge from r²SCAN to HSE06. The formation energies above include that change, which is 0.32 eV for interstitial As (5+), 0.16 eV for interstitial As (4+, spin 1/2) and 0.16 eV for the As vacancy (2−, spin 1/2).", "The remaining notes are on the crystal's structure and ground state.", "The crystal lies 34 meV per atom above another structure of this formula, a measured one (COD 9011471) in space group P2_1/c, whose strongest bonds, judged by their lengths, form layers.", "At its size, the gap in r²SCAN+rVV10 is typically 20 to 40% too narrow, by our tests, and can be under half the real one."]}, "run_times": {"this_property": ["Our DFT code, r²SCAN single point, 2 runs (20 atoms): 15 s (16 k-points) and 38 s (90 k-points) on 4 vCPUs (AMD EPYC).", "Our DFT code, r²SCAN single point with band energies, 3 runs (20 atoms, 48 k-points): from 15 s (bands at 15 k-points) to 61 s (bands at 89 k-points) on 16 vCPUs, summing to 93 s.", "Our DFT code, r²SCAN single point with band energies (20 atoms, 48 k-points, bands at 4 k-points): 29 s on 4 vCPUs (AMD EPYC).", "Our DFT code, HSE06 single point with band energies (20 atoms, 32 k-points, bands at 4 k-points): 4.0 min on 32 vCPUs (AMD EPYC).", "Our DFT code, r²SCAN DFPT Γ-point phonons, permittivity and Born charges with their ground state (20 atoms, 48 k-points, 400-point k-mesh for the field's response in a reduced basis): 48 min on 16 vCPUs (AMD EPYC).", "Our DFT code, r²SCAN DFPT permittivity and Born charges with their ground state (20 atoms, 180 k-points, further k-points of its own for the field's response): 6.8 min on 16 vCPUs (AMD EPYC).", "Our DFT code, r²SCAN DFPT Γ-point phonons with their ground state (20 atoms, 180 k-points): 4.2 min on 16 vCPUs (AMD EPYC).", "pydefect, finite-size charge corrections, 35 runs: 2 to 4 s each on 4 vCPUs, summing to 87 s.", "Its runs, timed or not, include those on the perfect crystal, and any on an element, but not those behind its hull of competing phases."]}}